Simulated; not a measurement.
{"formula": "Au10ZnIn6", "space_group": "C2/m", "property": "orbital make-up of the electronic states", "method": {"name": "r²SCAN, with Löwdin's projections of the states", "program": "our DFT code", "known_error": "In our tests on 61 crystals, our DFT code and VASP agreed within 0.05 eV on a centre and 1 point on a share nine times in ten, but another choice of orbitals often changes a share by 10 to 60% of itself, and typically moves a centre by 0.1 eV, or by 0.3 for an early metal's d and 0.7 for a metal's p."}, "notes": ["Our DFT code projects the states on free atoms' orbitals, made orthogonal by Löwdin's method, and our own script averages over energy, so counts and shares are approximate.", "A shell's centre is the mean energy of the middle 80% of its filled states, over all its element's atoms, and its marks are the means around their 10% and 90% points. Its count includes its share of the bonds, so a formally empty shell has one too.", "In our tests against measurement (in arXiv:1505.05245 and arXiv:2007.11150), r²SCAN put the d states of Zn and Cd 1.6 to 3.2 eV too high.", "Energies are from the Fermi level, and states are counted down to −12 eV, or −17 for Zn 3d, In 5s and In 5p. A shell may have gaps between its marks, so its centre is a mean and needn't be a level. Weight in a distant band can pull a mark far out, and the centre too.", "Densities of states are of both spins, and are converged to about 5%, except beside narrow peaks and in dips. Those at the Fermi level are averaged over about 0.1 eV, so beside a steep edge they take in its tail.", "The rest of the states lies in shells that aren't named, such as most elements' outer s, or in no orbital, as between the atoms. Most metals' empty p shells aren't projected on, so their neighbours' counts and shares take in part of that weight.", "These states are calculated without spin–orbit coupling, which would split Au 5d and In 5p."], "structure": {"cell": {"a": 7.57, "b": 13.472, "c": 6.933, "beta": 102.15}, "sites": [["Au", "4g", 0, 0.3206, 0], ["Au", "4h", 0, 0.3768, 0.5], ["Au", "4i", 0.2222, 0, 0.7667], ["Au", "8j", 0.1283, 0.1062, 0.3659], ["Zn", "2a", 0, 0, 0], ["In", "4i", 0.3813, 0, 0.1711], ["In", "8j", 0.1865, 0.2214, 0.7394]], "relaxed_in": "r²SCAN", "starting_structure": "a calculated one from the Alexandria database"}, "values": {"filled_shells": {"Au 5d": {"electrons_per_atom": 9.7, "centre_eV": -4.78, "lower_mark_eV": -6.2, "upper_mark_eV": -3.4}, "Zn 3d": {"electrons_per_atom": 10.0, "centre_eV": -7.73, "lower_mark_eV": -8.0, "upper_mark_eV": -6.9}, "In 5s": {"electrons_per_atom": 1.4, "centre_eV": -5.73, "lower_mark_eV": -8.8, "upper_mark_eV": -1.0}, "In 5p": {"electrons_per_atom": 2.2, "centre_eV": -3.88, "lower_mark_eV": -7.6, "upper_mark_eV": -0.6}}, "states_at_the_fermi_level_per_eV_per_atom": 0.29, "mean_states_per_eV_per_atom_in_ranges_from_the_fermi_level": {"−1.5 to 0 eV": 0.31, "−0.3 to 0 eV": 0.29, "0 to 0.3 eV": 0.3, "0 to 1.5 eV": 0.3}, "shares_at_the_fermi_level_percent": {"In 5p": 41, "In 5s": 16, "Au 5d": 15, "the rest": 28}, "states_at_the_fermi_level_per_eV_per_atom_of_its_element": {"Au 5d": 0.072, "Zn 3d": 0.005, "In 5s": 0.13, "In 5p": 0.34}}, "ground_state": {"method": "r²SCAN", "program": "our DFT code", "energy_above_hull_meV_per_atom": 71, "magnetic_order": "none"}, "notes_on_the_results": {"notes": ["Within 1.5 eV of the Fermi level the density of states, per eV and atom and averaged over about 0.1 eV, is highest (0.34) at −0.80 eV. Within 1.5 eV of the Fermi level it is lowest (0.28) at −0.30 eV."]}, "run_times": {"this_property": ["Our DFT code, r²SCAN single point with density of states (17 atoms, 6×6×6 k-mesh, 10×10×10 k-mesh for the density of states): 87 s on 16 vCPUs (AMD EPYC)."]}}